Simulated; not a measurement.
{"formula": "Mg3Rh4Sb", "space_group": "R-3m", "property": "plasma frequency and Fermi velocity", "method": {"name": "r²SCAN", "program": "The DFT code and BoltzTraP2 26.3.1", "known_error": "In our tests on 28 metals, its plasma frequencies missed the measured ones by 13% in the median and were mostly too high, most of all in the magnets Fe and FeSn, at 1.7 and 2.6 times the measured."}, "notes": ["BoltzTraP2 interpolated the bands from 169 irreducible k-points. The sums over the Fermi surface are at 300 K, without spin–orbit coupling. The plasma frequency is Drude's, unscreened. All electrons are taken to have one mean free path λ, which isn't calculated. Correlations that make electrons heavier are left out."], "caution": "The crystal's structure or ground state is in some doubt; see the notes after the results.", "values": {"plasma_frequency_eV": 4.01, "rms_fermi_velocity_1e5_m_per_s": 6.29, "resistivity_times_mean_free_path_1e-16_ohm_m2": 22.1, "lowest_plasma_frequency_eV": 3.99, "highest_plasma_frequency_eV": 4.02, "resistivity_times_mean_free_path_along_best_axis_1e-16_ohm_m2": 22.0, "resistivity_times_mean_free_path_along_worst_axis_1e-16_ohm_m2": 22.2}, "structure": {"cell": {"a": 4.41, "c": 21.556}, "sites": [["Mg", "3a", 0, 0, 0], ["Mg", "6c", 0, 0, 0.2549], ["Rh", "6c", 0, 0, 0.1278], ["Rh", "6c", 0, 0, 0.378], ["Sb", "3b", 0, 0, 0.5]], "relaxed_in": "r²SCAN", "starting_structure": "a calculated one from the Alexandria database"}, "ground_state": {"method": "r²SCAN", "program": "dft", "energy_above_hull_meV_per_atom": 14, "magnetic_order": "none"}, "notes_on_the_results": {"notes": ["The plasma frequency is 4.02 eV in the ab plane and 3.99 along c, with a root mean square of 4.01. On their own k-mesh, these sums have 0.24 states per eV and atom at the Fermi level.", "The resistivity times λ is 22.2 × 10⁻¹⁶ Ω m² in the ab plane and 22.0 along c, with a harmonic mean of 22.1.", "The remaining notes are on the crystal's structure and ground state.", "The crystal lies 14 meV per atom above another structure of this formula, one from our own calculations in space group Im-3m."]}, "run_times": {"this_property": ["r²SCAN single point with band energies, 2 runs (8 atoms, 392 k-points): 17 s (bands at 169 k-points) and 27 s (bands at 88 k-points) on 4 vCPUs (AMD EPYC).", "r²SCAN single point with band energies (8 atoms, 392 k-points, bands at 320 k-points): 11 s on 16 vCPUs (AMD EPYC).", "BoltzTraP2, band interpolation and Boltzmann transport, 2 runs (8 atoms, 4 bands): 11 s (169 irreducible k-points) and 12 s (88 irreducible k-points) on 4 vCPUs (AMD EPYC).", "Together these used 7.4 vCPU-minutes."]}}